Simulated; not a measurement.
{"material": "Al(111) on Pt₂Si(101) (ThH₂ structure)", "family": "metal films on ceramics with which they would react", "design": {"metal": "Al(111)", "substrate": "Pt2Si(101)"}, "interface": "Al(111) on Pt₂Si(101) (ThH₂ structure)", "metal_structure": "fcc", "model": "A clean film on a clean face, at 0 K. It is strained to a common cell with at least six of its atoms to a layer, and never to a smaller one or a multiple of that, even where the two lattices match, so it usually meets the face at many different sites. The work of adhesion is the work to part them, or twice the metal's surface energy if that is less. The contact angle follows from it by the Young–Dupré equation.", "method": "r²SCAN+rVV10 with PAW at 450 eV, in the DFT code. The learned potential PET-MAD searched for the face's reconstruction and the film's placing, and DFT relaxed the lowest that it found, with the ceramic's lower half held and the film's outer layers rigid. There is no dipole correction. Each material's crystal and surface energy, and an insulator's band edges, were calculated once beforehand, and aren't among this design's timed runs.", "check_against_measurements": {"summary": "This method failed its check. On 45 pairs that would react, changes in the work of adhesion were 1.3 J/m² from those of liquid drops, mostly read at second hand, where 0.45 was allowed and predicting none gives 0.94. Under half of the large changes had the right sign. The drops' works were divided by 0.78, for temperature. A real drop lies on the products of its reaction, while this film lies on the unreacted crystal. The angle was not scored, and the height and any barrier are unchecked.", "properties": {}}, "work_of_adhesion_J_per_m2": 2.06, "work_to_part_J_per_m2": 2.73, "work_to_part_before_sides_relax_J_per_m2": 3.49, "work_to_part_by_PET_MAD_J_per_m2": 2.54, "given_back_as_sides_relax_J_per_m2": {"film": 0.33, "ceramic": 0.42}, "contact_angle_degrees": 0, "metal_surface_energy_J_per_m2": 1.03, "ceramic_surface_energy_mean_of_both_faces_J_per_m2": 1.71, "first_layer_above_highest_ceramic_atom_angstrom": 1.76, "first_layer_to_nearest_ceramic_atom": {"Al–Pt": {"least_angstrom": 2.42, "mean_angstrom": 2.52, "film_atoms": 12, "film_atoms_near_the_least": 12, "near_means_within_angstrom": 0.35}, "Al–Si": {"least_angstrom": 2.85, "mean_angstrom": 3.14, "film_atoms": 12, "film_atoms_near_the_least": 8, "near_means_within_angstrom": 0.35}}, "in_the_top_angstrom_of_a_cell_of_the_bare_face": "1 Pt and 1 Si", "area_angstrom2": 84.0, "film_principal_strains": [0.0562, -0.0379], "angle_as_laid_between_film_shortest_in_plane_bond_and_face_shortest_repeat_degrees": 17.7, "k_mesh": [3, 3, 1], "crystals": ["Pt₂Si is indexed in I4/mmm, with a = 3.935 Å, c = 5.933 Å, as DFT relaxed it. It started from the Crystallography Open Database's entry 1539010, which PET-MAD relaxed first."], "structure_relaxed_by_PET_MAD": {"cell_angstrom": [[-3.806, -6.887, 0.0], [10.298, -3.444, 0.0], [0.0, 0.0, 27.953]], "elements": ["Pt", "Pt", "Pt", "Pt", "Pt", "Pt", "Si", "Si", "Si", "Si", "Si", "Si", "Pt", "Pt", "Pt", "Pt", "Pt", "Pt", "Pt", "Pt", "Pt", "Pt", "Pt", "Pt", "Si", "Si", "Si", "Si", "Si", "Si", "Pt", "Pt", "Pt", "Pt", "Pt", "Pt", "Pt", "Pt", "Pt", "Pt", "Pt", "Pt", "Si", "Si", "Si", "Si", "Si", "Si", "Pt", "Pt", "Pt", "Pt", "Pt", "Pt", "Al", "Al", "Al", "Al", "Al", "Al", "Al", "Al", "Al", "Al", "Al", "Al", "Al", "Al", "Al", "Al", "Al", "Al", "Al", "Al", "Al", "Al", "Al", "Al", "Al", "Al", "Al", "Al", "Al", "Al", "Al", "Al", "Al", "Al", "Al", "Al", "Al", "Al", "Al", "Al", "Al", "Al", "Al", "Al", "Al", "Al", "Al", "Al"], "positions_angstrom": [[3.662, -4.274, 5.5], [-0.405, -4.274, 5.5], [1.759, -7.718, 5.5], [1.498, -0.83, 5.5], [7.729, -4.274, 5.5], [5.826, -7.718, 5.5], [1.659, -5.414, 6.004], [-2.408, -5.414, 6.004], [3.562, -1.97, 6.004], [-0.505, -1.97, 6.004], [5.726, -5.414, 6.004], [3.823, -8.858, 6.004], [3.76, -6.575, 6.941], [-0.307, -6.575, 6.941], [5.663, -3.131, 6.941], [1.596, -3.131, 6.941], [7.827, -6.575, 6.941], [5.924, -10.019, 6.941], [1.727, -5.451, 8.523], [-2.34, -5.451, 8.523], [3.63, -2.007, 8.523], [-0.437, -2.007, 8.523], [5.794, -5.451, 8.523], [3.891, -8.895, 8.523], [3.806, -6.599, 9.353], [-0.26, -6.599, 9.353], [5.71, -3.156, 9.353], [1.643, -3.156, 9.353], [7.874, -6.599, 9.353], [5.97, -10.043, 9.353], [3.698, -4.291, 10.171], [-0.37, -4.294, 10.173], [1.803, -7.751, 10.158], [1.508, -0.837, 10.174], [7.778, -4.286, 10.207], [5.864, -7.74, 10.2], [3.802, -6.618, 11.816], [-0.354, -6.62, 11.809], [5.678, -3.176, 11.83], [1.631, -3.096, 11.814], [7.841, -6.552, 11.849], [5.916, -9.984, 11.924], [3.648, -4.247, 12.608], [-0.382, -4.258, 12.601], [1.715, -7.771, 12.571], [1.448, -0.764, 12.648], [7.764, -4.289, 12.717], [5.817, -7.702, 12.681], [1.667, -5.48, 13.321], [-2.41, -5.218, 13.71], [3.521, -1.96, 13.684], [-0.408, -2.026, 13.569], [5.646, -5.374, 13.657], [3.64, -8.871, 13.675], [5.585, -14.275, 15.413], [8.018, -12.523, 15.342], [9.926, -9.992, 14.71], [8.095, -15.337, 15.712], [10.484, -14.094, 15.386], [11.991, -11.775, 15.412], [10.181, -16.825, 14.793], [13.139, -14.245, 15.458], [15.126, -12.34, 15.811], [13.214, -17.209, 15.434], [5.311, -11.623, 15.776], [7.364, -9.796, 15.804], [4.086, -15.019, 17.896], [6.229, -13.099, 17.875], [8.373, -11.123, 17.818], [6.576, -16.017, 17.757], [8.835, -13.881, 17.831], [10.914, -11.917, 17.896], [9.22, -16.846, 17.648], [11.378, -14.784, 17.865], [13.48, -12.782, 17.905], [11.794, -17.562, 17.845], [13.918, -15.655, 17.81], [5.803, -10.169, 18.004], [6.308, -8.612, 20.15], [4.628, -13.491, 20.15], [6.755, -11.482, 20.15], [8.882, -9.473, 20.15], [7.203, -14.352, 20.15], [9.33, -12.343, 20.15], [11.457, -10.334, 20.15], [9.777, -15.212, 20.15], [11.904, -13.204, 20.15], [14.031, -11.195, 20.15], [12.352, -16.073, 20.15], [14.478, -14.065, 20.15], [5.636, -14.734, 22.453], [7.762, -12.725, 22.453], [9.889, -10.717, 22.453], [8.21, -15.595, 22.453], [10.337, -13.586, 22.453], [12.464, -11.578, 22.453], [10.784, -16.456, 22.453], [12.911, -14.447, 22.453], [15.038, -12.438, 22.453], [13.359, -17.317, 22.453], [5.188, -11.864, 22.453], [7.315, -9.856, 22.453]]}, "structure_relaxed_by_DFT": {"cell_angstrom": [[-3.806, -6.887, 0.0], [10.298, -3.444, 0.0], [0.0, 0.0, 27.953]], "elements": ["Pt", "Pt", "Pt", "Pt", "Pt", "Pt", "Si", "Si", "Si", "Si", "Si", "Si", "Pt", "Pt", "Pt", "Pt", "Pt", "Pt", "Pt", "Pt", "Pt", "Pt", "Pt", "Pt", "Si", "Si", "Si", "Si", "Si", "Si", "Pt", "Pt", "Pt", "Pt", "Pt", "Pt", "Pt", "Pt", "Pt", "Pt", "Pt", "Pt", "Si", "Si", "Si", "Si", "Si", "Si", "Pt", "Pt", "Pt", "Pt", "Pt", "Pt", "Al", "Al", "Al", "Al", "Al", "Al", "Al", "Al", "Al", "Al", "Al", "Al", "Al", "Al", "Al", "Al", "Al", "Al", "Al", "Al", "Al", "Al", "Al", "Al", "Al", "Al", "Al", "Al", "Al", "Al", "Al", "Al", "Al", "Al", "Al", "Al", "Al", "Al", "Al", "Al", "Al", "Al", "Al", "Al", "Al", "Al", "Al", "Al"], "positions_angstrom": [[3.662, -4.274, 5.5], [-0.405, -4.274, 5.5], [1.759, -7.718, 5.5], [1.498, -0.83, 5.5], [7.729, -4.274, 5.5], [5.826, -7.718, 5.5], [1.659, -5.414, 6.004], [-2.408, -5.414, 6.004], [3.562, -1.97, 6.004], [-0.505, -1.97, 6.004], [5.726, -5.414, 6.004], [3.823, -8.858, 6.004], [3.76, -6.575, 6.941], [-0.307, -6.575, 6.941], [5.663, -3.131, 6.941], [1.596, -3.131, 6.941], [7.827, -6.575, 6.941], [5.924, -10.019, 6.941], [1.727, -5.451, 8.523], [-2.34, -5.451, 8.523], [3.63, -2.007, 8.523], [-0.437, -2.007, 8.523], [5.794, -5.451, 8.523], [3.891, -8.895, 8.523], [3.806, -6.599, 9.353], [-0.26, -6.599, 9.353], [5.71, -3.156, 9.353], [1.643, -3.156, 9.353], [7.874, -6.599, 9.353], [5.97, -10.043, 9.353], [3.699, -4.291, 10.163], [-0.38, -4.289, 10.172], [1.801, -7.744, 10.152], [1.514, -0.836, 10.158], [7.779, -4.281, 10.185], [5.866, -7.74, 10.176], [3.792, -6.587, 11.789], [-0.387, -6.588, 11.808], [5.664, -3.16, 11.802], [1.629, -3.095, 11.779], [7.82, -6.534, 11.821], [5.909, -9.976, 11.879], [3.662, -4.235, 12.621], [-0.382, -4.262, 12.589], [1.662, -7.757, 12.545], [1.433, -0.756, 12.632], [7.762, -4.248, 12.695], [5.792, -7.717, 12.649], [1.678, -5.473, 13.253], [-2.398, -5.233, 13.624], [3.46, -1.93, 13.613], [-0.427, -2.022, 13.473], [5.705, -5.418, 13.509], [3.635, -8.795, 13.554], [5.591, -14.3, 15.384], [7.939, -12.521, 15.306], [9.885, -10.038, 14.761], [8.104, -15.378, 15.639], [10.398, -13.909, 15.435], [12.076, -11.701, 15.347], [10.299, -16.75, 14.829], [13.052, -14.275, 15.385], [15.039, -12.365, 15.716], [13.208, -17.231, 15.357], [5.253, -11.64, 15.676], [7.285, -9.767, 15.715], [4.054, -15.026, 17.8], [6.207, -13.057, 17.799], [8.344, -11.084, 17.724], [6.551, -16.017, 17.665], [8.788, -13.873, 17.751], [10.865, -11.93, 17.776], [9.203, -16.838, 17.613], [11.347, -14.818, 17.782], [13.442, -12.78, 17.818], [11.773, -17.578, 17.723], [13.883, -15.673, 17.712], [5.751, -10.175, 17.902], [6.292, -8.595, 20.045], [4.613, -13.474, 20.045], [6.74, -11.465, 20.045], [8.867, -9.456, 20.045], [7.187, -14.334, 20.045], [9.314, -12.326, 20.045], [11.441, -10.317, 20.045], [9.762, -15.195, 20.045], [11.889, -13.186, 20.045], [14.016, -11.178, 20.045], [12.336, -16.056, 20.045], [14.463, -14.047, 20.045], [5.62, -14.717, 22.348], [7.747, -12.708, 22.348], [9.874, -10.699, 22.348], [8.194, -15.578, 22.348], [10.322, -13.569, 22.348], [12.448, -11.56, 22.348], [10.769, -16.439, 22.348], [12.896, -14.43, 22.348], [15.023, -12.421, 22.348], [13.343, -17.3, 22.348], [5.173, -11.847, 22.348], [7.3, -9.838, 22.348]]}, "work_of_adhesion_is_capped": "The calculated work to part is larger than the metal's own work of cohesion, so the work of adhesion is the latter. The work to part is the interface's, and a margin of under about 0.1 J/m² doesn't settle which would break first.", "notes_on_the_results": {"warnings": ["The ceramic's top, from which the height is taken, is at its highest Pt, and 0.42 Å above the bare face's. Of the atoms in its outer 1 Å, 5 of 6 Pt have risen by 0.27 to 0.42 Å and 2 of 6 Si have sunk by 0.11 to 0.15 Å. The rest have kept their heights within 0.1 Å.", "By PET-MAD's energies of known phases, these two would react, by 0.52 eV an atom. This is their contact before any new phase has grown."]}, "run_times": ["search of a film's placings with PET-MAD (102 atoms): 79 s on 16 vCPUs (AMD EPYC).", "r²SCAN+rVV10 relaxation of a slab, 5 runs (48 to 102 atoms): 42 to 923 s each on 16 vCPUs (Intel Xeon)."]}